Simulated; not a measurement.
{"formula": "C10H4N4S2", "space_group": "P2_1/c", "property": "orbital make-up of the electronic states", "method": {"name": "r²SCAN+rVV10, with Löwdin's projections of the states", "program": "our DFT code", "known_error": "In our tests on 61 crystals, our DFT code and VASP agreed within 0.05 eV on a centre and 1 point on a share nine times in ten, but another choice of orbitals often changes a share by 10 to 60% of itself, and typically moves a centre by 0.1 eV, or by 0.3 for an early metal's d and 0.7 for a metal's p."}, "notes": ["Our DFT code projects the states on free atoms' orbitals, made orthogonal by Löwdin's method, and our own script averages over energy, so counts and shares are approximate.", "A shell's centre is the mean energy of the middle 80% of its filled states, over all its element's atoms, and its marks are the means around their 10% and 90% points. Its count includes its share of the bonds, so a formally empty shell has one too.", "Energies are from the valence-band top, and states are counted down to −12 eV. A shell may have gaps between its marks, so its centre is a mean and needn't be a level. Weight in a distant band can pull a mark far out, and the centre too.", "The shares of the highest filled and the lowest empty state are means over any states that are degenerate with them. Those within 0.3 eV can differ, since a flatter band nearby can outweigh that state.", "The rest of the states lies in shells that aren't named, such as most elements' outer s, or in no orbital, as between the atoms.", "The remaining notes are on the crystal's structure and ground state.", "In a crystal of molecules, the gap in r²SCAN+rVV10 was typically 35 to 45% narrower than by G₀W₀ in our tests."], "caution": "Some of these results are doubtful; see the notes after them.", "values": {"filled_shells": {"C 2p": {"electrons_per_atom": 2.7, "centre_eV": -5.08, "lower_mark_eV": -10.0, "upper_mark_eV": -1.0}, "H 1s": {"electrons_per_atom": 0.7, "centre_eV": -5.84, "lower_mark_eV": -10.0, "upper_mark_eV": -3.2}, "N 2p": {"electrons_per_atom": 3.6, "centre_eV": -3.66, "lower_mark_eV": -8.8, "upper_mark_eV": -1.4}, "S 3p": {"electrons_per_atom": 3.1, "centre_eV": -4.01, "lower_mark_eV": -8.2, "upper_mark_eV": -0.8}}, "shares_within_0.3_eV_of_the_valence_band_top_percent": {"C 2p": 71, "N 2p": 20, "S 3p": 7, "the rest": 1}, "shares_within_0.3_eV_of_the_conduction_band_bottom_percent": {"N 2p": 34, "C 2p": 33, "S 3p": 29, "the rest": 4}, "shares_of_the_highest_filled_state_percent": {"C 2p": 74, "N 2p": 19, "S 3p": 6, "the rest": 1}, "shares_of_the_lowest_empty_state_percent": {"N 2p": 34, "S 3p": 32, "C 2p": 31, "the rest": 4}}, "structure": {"cell": {"a": 7.748, "b": 17.35, "c": 6.721, "beta": 95.65}, "sites": [["C", "4e", 0.0205, 0.2138, 0.2418], ["C", "4e", 0.0246, 0.0766, 0.247], ["C", "4e", 0.0687, 0.6463, 0.287], ["C", "4e", 0.2021, 0.2154, 0.3016], ["C", "4e", 0.2076, 0.0767, 0.3052], ["C", "4e", 0.2939, 0.2136, 0.8303], ["C", "4e", 0.3006, 0.1475, 0.3341], ["C", "4e", 0.4304, 0.7176, 0.0744], ["C", "4e", 0.4764, 0.2125, 0.8916], ["C", "4e", 0.482, 0.1496, 0.395], ["H", "4e", 0.0451, 0.7312, 0.7806], ["H", "4e", 0.206, 0.6444, 0.3367], ["H", "4e", 0.2926, 0.719, 0.0276], ["H", "4e", 0.4509, 0.5949, 0.0821], ["N", "4e", 0.0434, 0.5055, 0.2709], ["N", "4e", 0.2248, 0.1432, 0.8037], ["N", "4e", 0.2746, 0.0056, 0.3268], ["N", "4e", 0.4586, 0.6409, 0.5918], ["S", "4e", 0.1159, 0.5539, 0.7778], ["S", "4e", 0.382, 0.0824, 0.8501]], "relaxed_in": "r²SCAN+rVV10", "starting_structure": "a measured one from the Crystallography Open Database"}, "ground_state": {"method": "r²SCAN+rVV10", "program": "our DFT code", "energy_above_hull_meV_per_atom": 241, "magnetic_order": "none"}, "notes_on_the_results": {"notes": ["What a shell has below the lowest energy that is counted, as in the 2s bands of N, O and F, is left out, so its count can be short. That limit may run through a band here, so the marks and centres of C 2p may depend on it."]}, "run_times": {"this_property": ["Our DFT code, r²SCAN+rVV10 single point with density of states (80 atoms, 48 k-points, 288-point k-mesh for the density of states): 9.0 min on 16 vCPUs (Intel Xeon)."]}}